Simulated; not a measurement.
{"series": "The ions of WFₙCl2, in the gas", "what_changes": "the number of F ligands, n", "about": "These values are gathered from the members' own records, and the series may have further members that aren't given here. A pair of members is compared in the methods that have both. The methods disagree on it if two put it in opposite orders, each by more than any stated margin, and it's otherwise too close to tell if one is within that margin. Signs are counted likewise. A percentage is null where the mean size is within the margin. Agreement between methods doesn't show that they're right.", "quantities": [{"quantity": "the vertical ionisation energy, in eV", "methods_and_checks": ["Single points in PySCF, in a triple-zeta basis with diffuse functions (quadruple zeta for CCSD(T)), on ωB97X-D3(BJ) structures, with a shared spin–orbit shift and, unless the value is vertical, zero-point energy. A member may never have been made. The check that follows covers only the members that are marked as within it. On 24 measured vertical ionisation energies of transition metals' compounds (d⁰ and d¹⁰ halides and oxides, metallocenes and two carbonyls), ωB97M-V is off by a mean of 0.22 eV (2.3%), which passes the limit of 5% that was set beforehand, as do its trends."], "members": [{"member": "WCl2", "note": "The triplet of WCl2 lies too close to its quintet to be sure of its spin.", "ωB97M-V": 8.3, "PBE0-D3(BJ)": 8.29, "r²SCAN-D4": 8.16, "B2GP-PLYP-D3(BJ)": 8.17, "CCSD(T)": 8.21}, {"member": "WFCl2", "ωB97M-V": 8.66, "PBE0-D3(BJ)": 8.63, "r²SCAN-D4": 8.44, "B2GP-PLYP-D3(BJ)": 8.52, "CCSD(T)": 8.59}, {"member": "WF2Cl2", "ωB97M-V": 8.76, "PBE0-D3(BJ)": 8.65, "r²SCAN-D4": 8.42, "B2GP-PLYP-D3(BJ)": 8.5, "CCSD(T)": 8.59}, {"member": "WF3Cl2", "ωB97M-V": 9.42, "PBE0-D3(BJ)": 9.18, "r²SCAN-D4": 8.84, "B2GP-PLYP-D3(BJ)": 9.01, "CCSD(T)": 9.17}, {"member": "WF4Cl2", "ωB97M-V": 12.55, "PBE0-D3(BJ)": 12.36, "r²SCAN-D4": 11.99, "B2GP-PLYP-D3(BJ)": 12.46, "CCSD(T)": 12.53}], "agreement": {"margin": 0.05, "all methods": {"on_each_member's_sign": {"agree": 5, "disagree": 0}, "on_each_pair's_order": {"agree": 9, "disagree": 0, "too_close_to_tell": 1}}, "PBE0-D3(BJ) against ωB97M-V": {"on_each_member's_sign": {"agree": 5, "disagree": 0}, "on_each_pair's_order": {"agree": 9, "disagree": 0, "too_close_to_tell": 1}, "mean_difference": -0.116, "mean_absolute_difference_as_percent_of_the_mean_size": 1.2, "mean_absolute_difference_in_changes_between_members_as_percent_of_their_mean_size": 6.7}, "r²SCAN-D4 against ωB97M-V": {"on_each_member's_sign": {"agree": 5, "disagree": 0}, "on_each_pair's_order": {"agree": 9, "disagree": 0, "too_close_to_tell": 1}, "mean_difference": -0.368, "mean_absolute_difference_as_percent_of_the_mean_size": 3.9, "mean_absolute_difference_in_changes_between_members_as_percent_of_their_mean_size": 13.2}, "B2GP-PLYP-D3(BJ) against ωB97M-V": {"on_each_member's_sign": {"agree": 5, "disagree": 0}, "on_each_pair's_order": {"agree": 9, "disagree": 0, "too_close_to_tell": 1}, "mean_difference": -0.206, "mean_absolute_difference_as_percent_of_the_mean_size": 2.2, "mean_absolute_difference_in_changes_between_members_as_percent_of_their_mean_size": 8.3}, "CCSD(T) against ωB97M-V": {"on_each_member's_sign": {"agree": 5, "disagree": 0}, "on_each_pair's_order": {"agree": 9, "disagree": 0, "too_close_to_tell": 1}, "mean_difference": -0.12, "mean_absolute_difference_as_percent_of_the_mean_size": 1.3, "mean_absolute_difference_in_changes_between_members_as_percent_of_their_mean_size": 6.0}}}, {"quantity": "the adiabatic ionisation energy, in eV", "methods_and_checks": ["Single points in PySCF, in a triple-zeta basis with diffuse functions (quadruple zeta for CCSD(T)), on ωB97X-D3(BJ) structures, with a shared spin–orbit shift and, unless the value is vertical, zero-point energy. A member may never have been made. Each ion has the lowest form that any start reached. Other isomers weren't searched for, and may lie lower. The check that follows covers only the members that are marked as within it. On 23 measured adiabatic ionisation energies of transition metals' compounds (small oxides, carbonyls, Cp compounds and three monofluorides), ωB97M-V is off by a mean of 0.22 eV (2.9%), which passes the limit of 5% that was set beforehand, as do its trends."], "members": [{"member": "WCl2", "note": "The triplet of WCl2 lies too close to its quintet to be sure of its spin.", "ωB97M-V": 8.04, "PBE0-D3(BJ)": 8.02, "r²SCAN-D4": 7.92, "B2GP-PLYP-D3(BJ)": 7.91, "CCSD(T)": 7.98}, {"member": "WFCl2", "note": "The singlet of WFCl2⁺ lies too close to its triplet to be sure of its spin.", "ωB97M-V": 8.34, "PBE0-D3(BJ)": 8.28, "r²SCAN-D4": 8.13, "B2GP-PLYP-D3(BJ)": 8.21, "CCSD(T)": 8.32}, {"member": "WF2Cl2", "ωB97M-V": 8.31, "PBE0-D3(BJ)": 8.17, "r²SCAN-D4": 7.99, "B2GP-PLYP-D3(BJ)": 8.11, "CCSD(T)": 8.22}, {"member": "WF3Cl2", "ωB97M-V": 8.91, "PBE0-D3(BJ)": 8.71, "r²SCAN-D4": 8.45, "B2GP-PLYP-D3(BJ)": 8.64, "CCSD(T)": 8.79}, {"member": "WF4Cl2", "ωB97M-V": 11.18, "PBE0-D3(BJ)": 11.07, "r²SCAN-D4": 11.04, "B2GP-PLYP-D3(BJ)": 11.2, "CCSD(T)": 11.27}], "agreement": {"margin": 0.05, "all methods": {"on_each_member's_sign": {"agree": 5, "disagree": 0}, "on_each_pair's_order": {"agree": 9, "disagree": 0, "too_close_to_tell": 1}}, "PBE0-D3(BJ) against ωB97M-V": {"on_each_member's_sign": {"agree": 5, "disagree": 0}, "on_each_pair's_order": {"agree": 9, "disagree": 0, "too_close_to_tell": 1}, "mean_difference": -0.106, "mean_absolute_difference_as_percent_of_the_mean_size": 1.2, "mean_absolute_difference_in_changes_between_members_as_percent_of_their_mean_size": 6.4}, "r²SCAN-D4 against ωB97M-V": {"on_each_member's_sign": {"agree": 5, "disagree": 0}, "on_each_pair's_order": {"agree": 9, "disagree": 0, "too_close_to_tell": 1}, "mean_difference": -0.25, "mean_absolute_difference_as_percent_of_the_mean_size": 2.8, "mean_absolute_difference_in_changes_between_members_as_percent_of_their_mean_size": 12.5}, "B2GP-PLYP-D3(BJ) against ωB97M-V": {"on_each_member's_sign": {"agree": 5, "disagree": 0}, "on_each_pair's_order": {"agree": 9, "disagree": 0, "too_close_to_tell": 1}, "mean_difference": -0.142, "mean_absolute_difference_as_percent_of_the_mean_size": 1.7, "mean_absolute_difference_in_changes_between_members_as_percent_of_their_mean_size": 9.4}, "CCSD(T) against ωB97M-V": {"on_each_member's_sign": {"agree": 5, "disagree": 0}, "on_each_pair's_order": {"agree": 9, "disagree": 0, "too_close_to_tell": 1}, "mean_difference": -0.04, "mean_absolute_difference_as_percent_of_the_mean_size": 0.8, "mean_absolute_difference_in_changes_between_members_as_percent_of_their_mean_size": 7.1}}}, {"quantity": "the adiabatic electron affinity, in eV", "methods_and_checks": ["Single points in PySCF, in a triple-zeta basis with diffuse functions (quadruple zeta for CCSD(T)), on ωB97X-D3(BJ) structures, with a shared spin–orbit shift and, unless the value is vertical, zero-point energy. A member may never have been made. Each ion has the lowest form that any start reached. Other isomers weren't searched for, and may lie lower. The check that follows covers only the members that are marked as within it. On 36 measured adiabatic electron affinities of transition metals' compounds (mostly oxides and carbonyls, with only two halides), ωB97M-V is off by a mean of 0.20 eV (9.8%), which passes the limit of 12% that was set beforehand, as do its trends."], "members": [{"member": "WCl2", "note": "The methods disagree on the spin of WCl2⁻: the sextet is lower in PBE0-D3(BJ) and r²SCAN-D4, by up to 0.41 eV. The relaxed WCl2⁻ is taken as the quartet in every method. The triplet of WCl2 lies too close to its quintet to be sure of its spin.", "ωB97M-V": 2.15, "PBE0-D3(BJ)": 1.78, "r²SCAN-D4": 1.65, "B2GP-PLYP-D3(BJ)": 2.03, "CCSD(T)": 2.07}, {"member": "WFCl2", "note": "The triplet of WFCl2⁻ lies too close to its quintet to be sure of its spin.", "ωB97M-V": 1.49, "PBE0-D3(BJ)": 1.46, "r²SCAN-D4": 1.42, "B2GP-PLYP-D3(BJ)": 1.42, "CCSD(T)": 1.52}, {"member": "WF2Cl2", "ωB97M-V": 2.61, "PBE0-D3(BJ)": 2.34, "r²SCAN-D4": 2.33, "B2GP-PLYP-D3(BJ)": 2.53, "CCSD(T)": 2.67}, {"member": "WF3Cl2", "ωB97M-V": 3.09, "PBE0-D3(BJ)": 2.87, "r²SCAN-D4": 2.65, "B2GP-PLYP-D3(BJ)": 2.89, "CCSD(T)": 3.04}, {"member": "WF4Cl2", "ωB97M-V": 3.85, "PBE0-D3(BJ)": 3.55, "r²SCAN-D4": 3.25, "B2GP-PLYP-D3(BJ)": 3.57, "CCSD(T)": 3.74}], "agreement": {"margin": 0.05, "all methods": {"on_each_member's_sign": {"agree": 5, "disagree": 0}, "on_each_pair's_order": {"agree": 10, "disagree": 0}}, "PBE0-D3(BJ) against ωB97M-V": {"on_each_member's_sign": {"agree": 5, "disagree": 0}, "on_each_pair's_order": {"agree": 10, "disagree": 0}, "mean_difference": -0.238, "mean_absolute_difference_as_percent_of_the_mean_size": 9.0, "mean_absolute_difference_in_changes_between_members_as_percent_of_their_mean_size": 13.4}, "r²SCAN-D4 against ωB97M-V": {"on_each_member's_sign": {"agree": 5, "disagree": 0}, "on_each_pair's_order": {"agree": 10, "disagree": 0}, "mean_difference": -0.378, "mean_absolute_difference_as_percent_of_the_mean_size": 14.3, "mean_absolute_difference_in_changes_between_members_as_percent_of_their_mean_size": 22.6}, "B2GP-PLYP-D3(BJ) against ωB97M-V": {"on_each_member's_sign": {"agree": 5, "disagree": 0}, "on_each_pair's_order": {"agree": 10, "disagree": 0}, "mean_difference": -0.15, "mean_absolute_difference_as_percent_of_the_mean_size": 5.7, "mean_absolute_difference_in_changes_between_members_as_percent_of_their_mean_size": 9.5}, "CCSD(T) against ωB97M-V": {"on_each_member's_sign": {"agree": 5, "disagree": 0}, "on_each_pair's_order": {"agree": 10, "disagree": 0}, "mean_difference": -0.03, "mean_absolute_difference_as_percent_of_the_mean_size": 2.5, "mean_absolute_difference_in_changes_between_members_as_percent_of_their_mean_size": 8.0}}}, {"quantity": "the peak of the total cross section for ionisation by electrons, in Å²", "methods_and_checks": ["The binary-encounter-Bethe (BEB) model, on PySCF's Hartree–Fock orbitals with its threshold moved to DFT's ionisation energy, or on G₀W₀'s levels from ωB97X-D3(BJ). Both have core potentials beyond Ne. On 1 measured peak cross section of a transition metal's compound, BEB on Hartree–Fock's levels is off by 0.30 Å² (2.0%), but that is too few to judge."], "members": [{"member": "WCl2", "note": "The triplet of WCl2 lies too close to its quintet to be sure of its spin.", "BEB on Hartree–Fock's levels": 11.3, "BEB on G₀W₀'s levels": 13.0}, {"member": "WFCl2", "BEB on Hartree–Fock's levels": 11.2, "BEB on G₀W₀'s levels": 13.0}, {"member": "WF2Cl2", "BEB on Hartree–Fock's levels": 11.7, "BEB on G₀W₀'s levels": 13.6}, {"member": "WF3Cl2", "BEB on Hartree–Fock's levels": 11.7, "BEB on G₀W₀'s levels": 14.0}, {"member": "WF4Cl2", "BEB on Hartree–Fock's levels": 12.3, "BEB on G₀W₀'s levels": 14.8}], "agreement": {"BEB on G₀W₀'s levels against BEB on Hartree–Fock's levels": {"on_each_member's_sign": {"agree": 5, "disagree": 0}, "on_each_pair's_order": {"agree": 8, "disagree": 0, "too_close_to_tell": 2}, "mean_difference": 2.04, "mean_absolute_difference_as_percent_of_the_mean_size": 17.5, "mean_absolute_difference_in_changes_between_members_as_percent_of_their_mean_size": 80.8}}}, {"quantity": "the mean static electronic polarisability, in Å³", "methods_and_checks": ["ωB97M-V without its VV10 term, in PySCF, with all electrons in x2c-TZVPPall and diffuse functions. The polarisability is the electronic part alone, from the dipole in small static fields. The check that follows covers only the members that are marked as within it. On 16 measured polarisabilities (of hydrides, halides, three metallocenes and OsO4), ωB97M-V is off by a mean of 0.31 Å³ (3.6%), which passes the limit of 6% that was set beforehand, as do its trends."], "members": [{"member": "WCl2", "note": "The triplet of WCl2 lies too close to its quintet to be sure of its spin.", "ωB97M-V": 10.9}, {"member": "WFCl2", "ωB97M-V": 10.1}, {"member": "WF2Cl2", "ωB97M-V": 10.3}, {"member": "WF3Cl2", "ωB97M-V": 10.6}, {"member": "WF4Cl2", "ωB97M-V": 11.8}]}]}